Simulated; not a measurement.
{"formula": "Hf2FeIr2CuGa2", "space_group": "P-4m2", "property": "plasma frequency and Fermi velocity", "method": {"name": "r²SCAN", "program": "The DFT code and BoltzTraP2 26.3.1", "known_error": "In our tests on 28 metals, its plasma frequencies missed the measured ones by 13% in the median and were mostly too high, most of all in the magnets Fe and FeSn, at 1.7 and 2.6 times the measured."}, "notes": ["BoltzTraP2 interpolated the bands from 225 irreducible k-points. The sums over the Fermi surface are at 300 K, without spin–orbit coupling. The plasma frequency is Drude's, unscreened. All electrons are taken to have one mean free path λ, which isn't calculated. Correlations that make electrons heavier are left out.", "These are the figures of the magnetic order that is given, and can change much with that order.", "The remaining notes are on the crystal's structure and ground state.", "r²SCAN puts the magnetic metals Cr, Fe and Co too low in energy beside many of their compounds, so one that has been made can seem unstable, most of all where that element is among its competing phases.", "r²SCAN can give a metal moments that are too large, or that the real one lacks, and can choose the wrong order."], "structure": {"cell": {"a": 4.394, "c": 6.267}, "sites": [["Hf", "2g", 0, 0.5, 0.2481], ["Fe", "1a", 0, 0, 0], ["Ir", "1b", 0.5, 0.5, 0], ["Ir", "1d", 0, 0, 0.5], ["Cu", "1c", 0.5, 0.5, 0.5], ["Ga", "2g", 0, 0.5, 0.755]], "relaxed_in": "r²SCAN", "starting_structure": "a calculated one from the Open Quantum Materials Database"}, "values": {"plasma_frequency_eV": 3.54, "rms_fermi_velocity_1e5_m_per_s": 3.81, "resistivity_times_mean_free_path_1e-16_ohm_m2": 16.3, "lowest_plasma_frequency_eV": 3.5, "highest_plasma_frequency_eV": 3.55, "resistivity_times_mean_free_path_along_best_axis_1e-16_ohm_m2": 15.9, "resistivity_times_mean_free_path_along_worst_axis_1e-16_ohm_m2": 17.1}, "ground_state": {"method": "r²SCAN", "program": "dft", "energy_above_hull_meV_per_atom": 117, "magnetic_order": "antiferromagnetic"}, "notes_on_the_results": {"notes": ["The plasma frequency is 3.55 eV in the ab plane and 3.50 along c, with a root mean square of 3.54. On their own k-mesh, these sums have 0.50 states per eV and atom at the Fermi level.", "The resistivity times λ is 15.9 × 10⁻¹⁶ Ω m² in the ab plane and 17.1 along c, with a harmonic mean of 16.3."]}, "run_times": {"this_property": ["r²SCAN single point with band energies, 5 runs (16 atoms, 400 k-points, spin-polarised): from 51 s (bands at 45 k-points) to 2.6 min (bands at 320 k-points) on 16 vCPUs, summing to 8.6 min.", "BoltzTraP2, band interpolation and Boltzmann transport, 3 runs (16 atoms, 12 bands): from 10 s (100 irreducible k-points) to 11 s (45 irreducible k-points) on 4 vCPUs (AMD EPYC), summing to 31 s.", "Together these used 2.3 vCPU-hours."]}}